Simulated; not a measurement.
{"formula": "CdPtRh2O6", "space_group": "Cmmm", "property": "band gap", "method": {"name": "HSE06, without phonons or spin–orbit coupling", "program": "dft", "known_error": "In our tests HSE06 left no gap in two magnets that are measured to have one of about 1 eV or more."}, "notes": ["The calculation keeps the crystal's symmetry, so it could miss a gap that needs orbitals or charges to order, or atoms to pair.", "Spin–orbit coupling, which is left out, can open a gap in a partly filled 4d or 5d shell.", "An atomic sphere holds only a third to three quarters of a 4d or 5d ion's spin.", "The remaining notes are on the crystal's structure and ground state.", "Without a U, r²SCAN can turn an insulating oxide or halide with moments into a metal.", "The magnetic orders were compared without spin–orbit coupling, which is strong on Rh, and can change which is lowest.", "r²SCAN can give a metal moments that are too large, or that the real one lacks, and can choose the wrong order."], "structure": {"cell": {"a": 7.185, "b": 10.237, "c": 3.112}, "sites": [["Cd", "2a", 0, 0, 0], ["Pt", "2b", 0.5, 0, 0], ["Rh", "4f", 0.25, 0.25, 0.5], ["O", "4j", 0, 0.1673, 0.5], ["O", "8p", 0.1988, 0.3688, 0]], "relaxed_in": "r²SCAN", "starting_structure": "a calculated one, made by putting other elements into a structure from the Materials Project or the Crystallography Open Database and relaxing it with the learned potential PET-OMat"}, "values": {"band_gap_eV": 0.0, "sizes_of_the_largest_moments_within_atomic_spheres_μB": {"Rh": 0.44, "O": 0.16, "Pt": 0.15}}, "ground_state": {"method": "r²SCAN", "program": "dft", "energy_above_hull_meV_per_atom": 0, "band_gap_eV": 0.0, "band_gap_with_spin_orbit_eV": 0.0, "magnetic_order": "ferromagnetic"}, "notes_on_the_results": {"notes": ["Neither spin has a gap at the Fermi level in HSE06."]}, "run_times": {"this_property": ["HSE06 single point with band energies, 2 runs (10 atoms, 150 k-points, bands at 13 k-points, spin-polarised): 30 to 96 s each on 16 vCPUs.", "PBEsol+U single point, 6 runs (10 atoms, 45 k-points, spin-polarised): 8 to 15 s each on 4 vCPUs (Intel Xeon), summing to 70 s.", "PBEsol+U search for the lowest filling of the orbitals (10 atoms, 45 k-points, spin-polarised, light settings): 59 s on 4 vCPUs (Intel Xeon).", "Together these used 42 vCPU-minutes."]}}